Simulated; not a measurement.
{"material": "amorphous Ta₇₁Hf₂₁Nb₈ oxide", "family": "optical oxide films and glasses", "design": {"base": "Ta", "second": "Hf", "second_percent": 21, "third": "Nb", "third_percent": 8, "fourth": null, "fourth_percent": 0}, "nominal_atomic_percent": {"Hf": 6.19, "Nb": 2.36, "O": 70.54, "Ta": 20.91}, "method": "One cell of this glass, which learned potentials quenched from the melt and DFT then relaxed. One cell's values scatter about the glass's. Springs kept the hot anions from pairing. So fast a quench leaves more disorder than a real glass has, and the composition may really crystallise or unmix. VASP then calculated the cells in r²SCAN+rVV10 at one k-point, without spin. A cell counts as relaxed if no force is over 0.15 eV/Å. A learned potential proposes how the ions follow a strain or a field, and directions in which it slides are pinned. That can leave one cell's modulus a fifth too high. The moduli are Voigt's averages, an upper bound. Neighbours are counted within 1.32 times the cation's usual distance to its three nearest anions, and their means are over the cations. The mean bond length averages each kind of bond's median. The formation energy is from the elements' crystals and molecules, whose runs had their own cutoff and k-meshes, with no correction. The electrons' responses are plain r²SCAN's. The spectrum is of independent electrons on a finer mesh, with the empty bands raised by HSE06's shift. Tauc's line is fitted where α is 30,000 to 200,000 per cm, and no gap is given where it ends well below the cells' lowest transitions. The index is at 633 nm, from ε∞ in a finite field, with that spectrum's dispersion.", "check_against_measurements": {"summary": "Against measurements on dense films and bulk glasses of oxides and oxynitrides, this method's mean error, and its root-mean-square error in a change, were: density 1% low and 5% (45 cases); Young's modulus 18% low and 21% (29 cases); index 1% high and 3% (34 cases); dielectric constant κ 3% low and 37% (76 cases); Tauc gap 13% low and 23% (31 cases, and 1 with no value). Over amorphous materials of all sorts, they were 1% high and 2% for 50 bond lengths, and 1% high and 13% for 53 coordination numbers. No formation energy or thermal conductivity was compared.", "properties": {"density": {"bar": "met", "least_change_taken_as_resolved": "12%"}, "Young's modulus": {"bar": "missed, with an error in a change of 21% (23% among films), against a bar of 11% and 64% for predicting no change", "least_change_taken_as_resolved": "26%"}, "refractive index": {"bar": "missed, with an error in a change of 4.1% among films, against a bar of 3.5% and 19% for predicting no change", "least_change_taken_as_resolved": "7%"}, "dielectric constant κ": {"bar": "missed, with an error in a change of 37% (45% among films), against a bar of 15% and 90% for predicting no change", "least_change_taken_as_resolved": "57%"}, "Tauc gap": {"bar": "missed, with an error in a change of 23%, against a bar of 9% and 39% for predicting no change", "least_change_taken_as_resolved": "26%"}, "mean bond length": {"bar": "missed, with an error in a change of 2.7% among films, against a bar of 2% and 22% for predicting no change", "least_change_taken_as_resolved": "4%"}, "mean coordination number": {"bar": "missed, with an error in a change of 13% (15% among films), against a bar of 10% and 69% for predicting no change", "least_change_taken_as_resolved": "17%"}}}, "atoms_in_the_cell": {"Hf": 6, "Nb": 2, "O": 72, "Ta": 22}, "density_g_per_cm3": 7.532, "youngs_modulus_gpa": 73.558, "mean_coordination": 5.633, "mean_bond_length_angstrom": 1.973, "formation_energy_ev_per_atom": -3.128, "static_dielectric_constant": 20.15, "refractive_index": 2.106, "tauc_gap_ev": 4.802, "bulk_modulus_gpa": 54.691, "shear_modulus_gpa": 28.827, "electronic_dielectric_constant": 4.256, "hse06_gap_between_levels_at_gamma_ev": 4.688, "failures": [], "structure_from_the_learned_potential": {"cubic_cell_side_angstrom": 11.25, "positions_angstrom": {"Hf": [[8.781, 9.492, 6.343], [10.331, 3.015, 1.811], [2.533, 10.801, 5.544], [2.557, 0.392, 10.291], [9.76, 3.678, 9.56], [2.964, 8.418, 3.104]], "Nb": [[2.374, 3.951, 0.22], [4.141, 8.896, 10.782]], "O": [[5.773, 6.99, 5.354], [8.038, 8.899, 8.166], [1.434, 9.971, 7.063], [8.738, 6.169, 1.117], [10.819, 1.187, 7.439], [5.927, 0.781, 6.916], [1.687, 7.295, 8.416], [3.343, 0.633, 8.301], [10.032, 5.423, 6.373], [3.249, 2.668, 2.272], [6.441, 11.175, 4.317], [5.839, 1.661, 9.539], [10.055, 11.052, 11.208], [1.66, 9.172, 4.517], [7.353, 10.051, 2.163], [4.89, 8.934, 3.422], [6.139, 3.243, 0.703], [4.017, 7.269, 9.844], [2.843, 2.304, 10.78], [0.966, 8.676, 2.22], [10.292, 7.268, 3.424], [8.6, 6.448, 9.245], [0.634, 3.965, 0.873], [3.267, 8.54, 1.088], [11.151, 8.602, 10.494], [8.013, 5.419, 4.562], [9.062, 3.145, 0.225], [5.67, 4.906, 3.296], [3.056, 6.588, 3.839], [10.061, 9.784, 2.096], [6.482, 6.165, 10.821], [9.817, 4.504, 2.908], [3.784, 7.037, 6.948], [3.778, 4.81, 1.131], [11.059, 4.98, 8.862], [10.566, 8.762, 5.765], [6.863, 3.102, 5.418], [9.753, 2.735, 5.058], [10.19, 9.986, 8.491], [2.49, 9.413, 9.734], [10.676, 7.667, 8.067], [11.126, 2.24, 9.889], [0.846, 11.071, 9.448], [1.26, 1.294, 5.457], [7.594, 3.949, 9.553], [8.641, 9.143, 4.3], [4.09, 9.697, 6.052], [6.182, 7.22, 8.106], [9.177, 3.314, 7.666], [6.748, 9.168, 5.876], [1.565, 10.981, 0.719], [8.477, 8.601, 11.077], [4.913, 4.949, 8.753], [0.556, 2.025, 2.828], [5.598, 2.208, 3.246], [4.411, 10.871, 10.553], [8.94, 0.149, 6.094], [9.182, 1.358, 2.366], [5.265, 9.576, 8.435], [3.901, 1.417, 5.218], [1.025, 6.4, 5.612], [7.399, 0.694, 0.317], [2.114, 5.015, 7.31], [4.369, 4.635, 5.75], [10.81, 10.98, 4.258], [7.24, 7.434, 2.672], [2.343, 5.051, 9.998], [2.594, 0.097, 3.54], [8.642, 1.498, 9.425], [2.077, 3.843, 4.483], [7.164, 5.048, 6.97], [5.843, 8.647, 0.323]], "Ta": [[4.994, 3.595, 2.137], [5.769, 1.501, 5.057], [7.2, 2.333, 10.619], [8.754, 4.081, 6.087], [6.712, 9.329, 3.805], [3.322, 6.012, 8.598], [10.335, 0.663, 9.187], [2.166, 1.93, 3.693], [8.695, 11.143, 1.409], [8.924, 6.157, 2.997], [10.917, 9.096, 3.964], [9.247, 8.204, 9.337], [10.519, 1.108, 5.576], [5.217, 8.353, 6.83], [5.11, 0.227, 8.487], [6.708, 5.637, 8.919], [2.606, 5.407, 5.277], [0.236, 9.709, 0.761], [7.264, 7.432, 0.698], [0.911, 9.158, 8.601], [6.064, 5.194, 5.2], [0.33, 6.064, 7.407]]}}, "structure_relaxed_by_dft": {"cubic_cell_side_angstrom": 11.21, "positions_angstrom": {"Hf": [[8.789, 9.447, 6.367], [10.267, 2.955, 1.825], [2.552, 10.791, 5.537], [2.507, 0.436, 10.222], [9.719, 3.723, 9.555], [2.969, 8.402, 3.063]], "Nb": [[2.34, 3.947, 0.254], [4.142, 8.897, 10.69]], "O": [[5.795, 7.01, 5.31], [7.978, 8.877, 8.188], [1.429, 9.964, 7.024], [8.718, 6.2, 1.106], [10.808, 1.174, 7.376], [5.919, 0.77, 6.893], [1.689, 7.282, 8.352], [3.292, 0.628, 8.226], [9.988, 5.41, 6.358], [3.166, 2.689, 2.148], [6.445, 11.135, 4.282], [5.782, 1.669, 9.492], [10.008, 11.008, 11.155], [1.69, 9.141, 4.497], [7.348, 9.918, 2.169], [4.871, 8.918, 3.432], [6.107, 3.215, 0.705], [4.004, 7.269, 9.762], [2.802, 2.351, 10.67], [0.991, 8.638, 2.179], [10.311, 7.213, 3.398], [8.576, 6.395, 9.241], [0.581, 3.924, 0.861], [3.3, 8.52, 1.055], [11.092, 8.563, 10.427], [8.012, 5.408, 4.577], [9.004, 3.084, 0.234], [5.692, 4.899, 3.279], [3.09, 6.581, 3.818], [10.063, 9.739, 2.086], [6.429, 6.159, 10.823], [9.735, 4.457, 2.885], [3.783, 6.968, 6.876], [3.754, 4.856, 1.139], [11.042, 4.987, 8.845], [10.57, 8.698, 5.76], [6.864, 3.093, 5.372], [9.707, 2.737, 5.028], [10.128, 9.944, 8.399], [2.45, 9.401, 9.71], [10.611, 7.635, 8.04], [11.051, 2.248, 9.82], [0.792, 11.015, 9.426], [1.274, 1.304, 5.417], [7.561, 3.923, 9.53], [8.637, 9.067, 4.318], [4.094, 9.683, 6.087], [6.172, 7.18, 8.08], [9.182, 3.296, 7.67], [6.742, 9.174, 5.903], [1.563, 10.995, 0.721], [8.456, 8.614, 11.075], [4.888, 4.906, 8.746], [0.541, 2.01, 2.852], [5.454, 2.221, 3.266], [4.358, 10.889, 10.494], [8.919, 0.143, 6.05], [9.122, 1.298, 2.396], [5.199, 9.508, 8.477], [3.881, 1.388, 5.239], [1.03, 6.369, 5.564], [7.33, 0.652, 0.337], [2.099, 4.981, 7.279], [4.393, 4.605, 5.769], [10.79, 10.918, 4.226], [7.189, 7.376, 2.709], [2.315, 5.073, 9.997], [2.633, 0.091, 3.503], [8.551, 1.43, 9.376], [2.165, 3.825, 4.445], [7.127, 5.018, 6.969], [5.85, 8.685, 0.266]], "Ta": [[4.952, 3.62, 2.111], [5.759, 1.484, 5.045], [7.167, 2.283, 10.587], [8.712, 4.054, 6.083], [6.703, 9.252, 3.845], [3.295, 5.962, 8.574], [10.268, 0.668, 9.11], [2.194, 1.923, 3.655], [8.656, 11.052, 1.402], [8.902, 6.136, 2.992], [10.918, 9.032, 3.954], [9.208, 8.169, 9.336], [10.501, 1.105, 5.513], [5.211, 8.309, 6.825], [5.06, 0.219, 8.455], [6.679, 5.606, 8.943], [2.643, 5.411, 5.263], [0.257, 9.685, 0.731], [7.215, 7.453, 0.736], [0.893, 9.123, 8.55], [6.061, 5.187, 5.186], [0.326, 6.048, 7.362]]}}, "run_times": ["melt and quench on the learned potential PET-MAD-S 1.6 (with VASP's single points, to correct its pressure), 6 runs (98 to 102 atoms): 5,171 to 11,004 s each on 4 vCPUs (AMD EPYC).", "r²SCAN+rVV10 relaxation in VASP, 6 runs (98 to 102 atoms): 442 to 2,519 s each on 16 vCPUs (AMD EPYC, Intel Xeon).", "r²SCAN response to a field in VASP, 4 runs (98 to 102 atoms): 1,923 to 3,002 s each on 16 vCPUs (AMD EPYC, Intel Xeon).", "r²SCAN+rVV10 force constants in VASP, 4 runs (98 to 102 atoms): 547 to 1,105 s each on 16 vCPUs (AMD EPYC, Intel Xeon).", "r²SCAN+rVV10 elastic constants in VASP, 6 runs (98 to 102 atoms): 913 to 1,992 s each on 16 vCPUs (AMD EPYC, Intel Xeon).", "HSE06 levels in VASP, 4 runs (98 to 102 atoms): 302 to 462 s each on 16 vCPUs (AMD EPYC, Intel Xeon).", "r²SCAN optical spectrum in VASP, 4 runs (98 to 102 atoms): 603 to 1,102 s each on 16 vCPUs (AMD EPYC, Intel Xeon)."]}